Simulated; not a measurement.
{"material": "amorphous Al₀.₉Si₀.₁O₁.₅₅ on InSb", "family": "amorphous insulators on silicon, germanium and other cubic channels", "design": {"channel": "InSb", "host": "Al", "guest": "Si", "share": 0.1, "nitrogen": 0}, "what": "one cell of amorphous Al₀.₉Si₀.₁O₁.₅₅", "formula": "Al44O76Si5", "method": "Quenched from the melt with the learned potential PET-MAD, which also gave the vibrations, and relaxed with its cell in r²SCAN (our DFT code). The gap with vibrations is from one snapshot, so its difference from the gap at rest is noisy. A gap is at Γ. It passes over one filled level for every 20 anions, and up to as many empty ones that are spread over fewer than ten atoms. Our DFT code is version 0.2.0, and VASP is version 6.6.1, in our patched build r10. PET-MAD gives forces in two ways, as the gradient of its energy and by a quicker direct prediction, which needn't agree with it. This cell was quenched with the gradient, and the glasses in the method's own check against measurements with the direct forces. The optical permittivity is from r²SCAN in VASP.", "check_against_measurements": {"summary": "This method failed its check, against internal photoemission from one group on 12 channels and photoemission from seven groups on silicon. Between channels, a change in the insulator's conduction edge over the channel's valence edge was 0.68 eV off (root mean square), where 0.5 was allowed and predicting no change gives 0.70. A change of insulator was 0.69 eV off for electrons, against 0.64, and 0.87 for holes, against 0.92. Without silica, both were about twice as far off as predicting no change. Against internal photoemission, the conduction edges of insulators other than silica lay 0.5 eV too low on silicon, on average, and 0.5 eV too high on germanium. Barriers for holes were 0.7 eV too high on average, and Al₂O₃'s and HfO₂'s on silicon 0.9 to 2.3 eV too high. Nine of the alloy channels weren't compared, SiGe among them. The channel's gap, which the barrier for electrons subtracts, is unchecked, as are the density, the permittivity and the bonds.", "properties": {}}, "caveats": ["By our own rule, a cell is partly crystallised if its cations' strongest Bragg peak is over half a perfect crystal's. Glassy ones have 0.15 to 0.4 of it, and some lie between.", "The hybrid's gaps of these glasses can miss those of real films by about 2 eV either way. Silica's is 9.9 eV against a measured 8.9 (Afanas'ev and Stesmans, 2000)."], "quench_ps": 13.8, "partly_crystallised": false, "density_g_cm3": 2.898, "optical_permittivity_zz": 2.61, "gap_ev": {"r2scan": 4.602, "hse06": 5.685, "dielectric_dependent_pbe0": 7.782, "dielectric_dependent_pbe0_with_vibrations": 7.485}, "cations": {"Al": {"anions_around": 4.591, "median_bond_angstrom": 1.813}, "Si": {"anions_around": 4.2, "median_bond_angstrom": 1.638}}, "largest_force_left_ev_angstrom": 0.029, "structure_from_learned_potential": {"lattice_angstrom": [[11.331, 0.0, 0.0], [0.0, 11.331, 0.0], [0.0, 0.0, 11.331]], "sites_fractional": [["O", 0.4218, 0.7494, 0.8727], ["O", 0.1775, 0.4491, 0.9282], ["O", 0.3254, 0.5546, 0.7708], ["O", 0.5149, 0.4206, 0.1926], ["O", 0.6789, 0.0971, 0.4512], ["O", 0.2355, 0.6669, 0.5999], ["O", 0.6896, 0.3231, 0.8239], ["Al", 0.5638, 0.3488, 0.9075], ["O", 0.3184, 0.7847, 0.1701], ["O", 0.415, 0.5712, 0.5342], ["O", 0.9974, 0.3055, 0.4966], ["O", 0.373, 0.3377, 0.6235], ["O", 0.1651, 0.5449, 0.1624], ["O", 0.3663, 0.1219, 0.7314], ["Al", 0.9485, 0.9094, 0.3674], ["O", 0.0895, 0.9575, 0.0124], ["Al", 0.3052, 0.126, 0.2564], ["Al", 0.8331, 0.2637, 0.8412], ["Si", 0.8264, 0.73, 0.861], ["Al", 0.3217, 0.6694, 0.4491], ["O", 0.7638, 0.7572, 0.1587], ["Al", 0.7608, 0.9717, 0.4992], ["Al", 0.1699, 0.5946, 0.0073], ["Al", 0.4109, 0.9786, 0.7048], ["Al", 0.5577, 0.1062, 0.0904], ["Si", 0.6338, 0.8238, 0.7056], ["Al", 0.8987, 0.2381, 0.1462], ["O", 0.9624, 0.7768, 0.4479], ["O", 0.1096, 0.2109, 0.9477], ["Al", 0.4866, 0.2892, 0.2842], ["Al", 0.8397, 0.4844, 0.9951], ["Al", 0.9392, 0.7233, 0.1355], ["O", 0.9219, 0.3818, 0.899], ["O", 0.8629, 0.433, 0.3191], ["Al", 0.5667, 0.5738, 0.5673], ["Si", 0.4302, 0.2464, 0.7155], ["Al", 0.3267, 0.3056, 0.4724], ["O", 0.5625, 0.8856, 0.2427], ["O", 0.6923, 0.0579, 0.1731], ["O", 0.8619, 0.192, 0.2989], ["Al", 0.6532, 0.3684, 0.1375], ["O", 0.5849, 0.258, 0.0324], ["Al", 0.7074, 0.9008, 0.2193], ["O", 0.6295, 0.465, 0.648], ["Si", 0.9212, 0.6446, 0.4131], ["O", 0.847, 0.2589, 0.6826], ["Al", 0.42, 0.8476, 0.2609], ["O", 0.5588, 0.6508, 0.234], ["O", 0.2348, 0.9779, 0.5282], ["O", 0.2646, 0.3154, 0.1585], ["Al", 0.2493, 0.4393, 0.2522], ["Al", 0.7022, 0.3322, 0.6533], ["O", 0.7026, 0.9114, 0.6219], ["Al", 0.213, 0.6904, 0.226], ["Al", 0.1445, 0.2416, 0.0996], ["O", 0.3497, 0.9865, 0.3137], ["O", 0.5779, 0.7237, 0.024], ["O", 0.1813, 0.7211, 0.3838], ["O", 0.3272, 0.5775, 0.011], ["Al", 0.4835, 0.532, 0.2977], ["O", 0.4059, 0.7966, 0.4189], ["O", 0.7033, 0.5295, 0.0964], ["Al", 0.9999, 0.2379, 0.6406], ["Al", 0.7367, 0.4767, 0.4125], ["O", 0.4223, 0.3153, 0.8421], ["O", 0.9458, 0.5585, 0.0803], ["O", 0.9167, 0.7811, 0.9669], ["O", 0.7904, 0.6155, 0.4519], ["Al", 0.0565, 0.0013, 0.1679], ["Al", 0.0738, 0.3472, 0.8725], ["O", 0.0219, 0.3314, 0.1478], ["O", 0.5316, 0.9861, 0.9992], ["O", 0.3335, 0.5876, 0.3056], ["O", 0.9606, 0.6335, 0.2761], ["O", 0.906, 0.9754, 0.5431], ["Al", 0.0141, 0.0758, 0.9336], ["O", 0.0859, 0.329, 0.7239], ["O", 0.1642, 0.7115, 0.8776], ["Al", 0.0798, 0.437, 0.4757], ["O", 0.9683, 0.8706, 0.2108], ["Al", 0.8747, 0.3034, 0.4048], ["O", 0.2884, 0.8866, 0.7331], ["O", 0.24, 0.1903, 0.3986], ["Al", 0.5468, 0.132, 0.5239], ["O", 0.5879, 0.7102, 0.6393], ["O", 0.5059, 0.4906, 0.9307], ["O", 0.0412, 0.9722, 0.7902], ["Al", 0.141, 0.0849, 0.4597], ["O", 0.5882, 0.5133, 0.4147], ["Al", 0.1584, 0.9668, 0.6726], ["O", 0.8002, 0.5956, 0.8892], ["O", 0.9595, 0.1061, 0.0992], ["Al", 0.2888, 0.7234, 0.7781], ["O", 0.1816, 0.1026, 0.1675], ["O", 0.0176, 0.5789, 0.5046], ["Al", 0.3062, 0.5076, 0.6254], ["O", 0.5659, 0.2166, 0.657], ["O", 0.7969, 0.337, 0.0813], ["O", 0.1081, 0.4347, 0.3279], ["O", 0.4484, 0.1608, 0.1971], ["O", 0.2203, 0.4261, 0.5253], ["O", 0.4655, 0.2201, 0.4323], ["O", 0.469, 0.0, 0.5567], ["O", 0.0881, 0.1115, 0.6055], ["Al", 0.7153, 0.1407, 0.3023], ["Al", 0.9468, 0.8966, 0.6764], ["O", 0.5325, 0.9109, 0.7679], ["Al", 0.0056, 0.4827, 0.2119], ["Al", 0.3638, 0.9398, 0.4586], ["O", 0.6463, 0.2751, 0.2717], ["Al", 0.0758, 0.8166, 0.9561], ["O", 0.7899, 0.9262, 0.3516], ["O", 0.1007, 0.7277, 0.0894], ["O", 0.6917, 0.8007, 0.8423], ["Al", 0.3394, 0.461, 0.8979], ["O", 0.0813, 0.8387, 0.6232], ["O", 0.8815, 0.7722, 0.7375], ["Si", 0.6543, 0.662, 0.1326], ["Al", 0.4617, 0.6349, 0.97], ["Al", 0.1044, 0.7238, 0.5238], ["O", 0.056, 0.02, 0.3463], ["O", 0.3708, 0.3849, 0.3456], ["Al", 0.5399, 0.8543, 0.9227], ["O", 0.7517, 0.341, 0.4933], ["O", 0.881, 0.1282, 0.8805]]}, "structure_after_r2scan": {"lattice_angstrom": [[11.637, 0.18, 0.148], [0.18, 10.904, -0.037], [0.148, -0.037, 11.491]], "sites_fractional": [["O", 0.4157, 0.7825, 0.8998], ["O", 0.1788, 0.4521, 0.9194], ["O", 0.3182, 0.5722, 0.7575], ["O", 0.5227, 0.4238, 0.2077], ["O", 0.677, 0.091, 0.4564], ["O", 0.2108, 0.6313, 0.5464], ["O", 0.6863, 0.3397, 0.8287], ["Al", 0.5608, 0.3718, 0.9221], ["O", 0.362, 0.7557, 0.1478], ["O", 0.4058, 0.571, 0.5317], ["O", 0.9965, 0.2979, 0.5011], ["O", 0.3833, 0.345, 0.6247], ["O", 0.1898, 0.5353, 0.1501], ["O", 0.3706, 0.1285, 0.7355], ["Al", 0.9445, 0.9055, 0.3623], ["O", 0.0706, 0.9601, 0.0001], ["Al", 0.3117, 0.1253, 0.2464], ["Al", 0.8305, 0.2706, 0.846], ["Si", 0.8196, 0.7303, 0.8568], ["Al", 0.3141, 0.6639, 0.4337], ["O", 0.7655, 0.7617, 0.1496], ["Al", 0.7557, 0.9574, 0.494], ["Al", 0.1422, 0.6055, 0.9975], ["Al", 0.4, 0.9746, 0.7046], ["Al", 0.5726, 0.1175, 0.0978], ["Si", 0.6231, 0.8287, 0.7076], ["Al", 0.9058, 0.2505, 0.1725], ["O", 0.9576, 0.7565, 0.4146], ["O", 0.1065, 0.2153, 0.9621], ["Al", 0.4959, 0.2853, 0.2992], ["Al", 0.8509, 0.4892, 0.0051], ["Al", 0.9536, 0.7293, 0.1308], ["O", 0.9234, 0.3823, 0.9046], ["O", 0.854, 0.4561, 0.3727], ["Al", 0.5465, 0.5836, 0.5709], ["Si", 0.4363, 0.2538, 0.72], ["Al", 0.3283, 0.2898, 0.4786], ["O", 0.576, 0.9013, 0.248], ["O", 0.7079, 0.0678, 0.1698], ["O", 0.8629, 0.2004, 0.3145], ["Al", 0.6616, 0.3732, 0.151], ["O", 0.5983, 0.2742, 0.0391], ["Al", 0.717, 0.908, 0.2113], ["O", 0.6513, 0.4819, 0.6276], ["Si", 0.9017, 0.6129, 0.3989], ["O", 0.8473, 0.2551, 0.6916], ["Al", 0.4479, 0.8311, 0.2545], ["O", 0.5596, 0.6681, 0.2324], ["O", 0.2401, 0.9586, 0.5196], ["O", 0.2673, 0.2917, 0.1717], ["Al", 0.2667, 0.4314, 0.255], ["Al", 0.7, 0.328, 0.6631], ["O", 0.6937, 0.9066, 0.6177], ["Al", 0.2284, 0.6921, 0.2045], ["Al", 0.1465, 0.232, 0.1097], ["O", 0.3573, 0.9737, 0.2997], ["O", 0.5766, 0.7347, 0.0265], ["O", 0.1869, 0.7305, 0.3522], ["O", 0.2951, 0.6228, 0.9716], ["Al", 0.4969, 0.5444, 0.3038], ["O", 0.4129, 0.7833, 0.4066], ["O", 0.7069, 0.5341, 0.1003], ["Al", 0.9988, 0.2248, 0.6424], ["Al", 0.7238, 0.4876, 0.474], ["O", 0.4339, 0.3343, 0.841], ["O", 0.9817, 0.565, 0.0544], ["O", 0.9078, 0.7905, 0.9536], ["O", 0.7797, 0.6388, 0.467], ["Al", 0.0623, 0.9893, 0.1666], ["Al", 0.0752, 0.3474, 0.8752], ["O", 0.0304, 0.3362, 0.161], ["O", 0.5482, 0.0016, 0.0016], ["O", 0.3441, 0.5797, 0.297], ["O", 0.9468, 0.6125, 0.2561], ["O", 0.8978, 0.9554, 0.5306], ["Al", 0.9992, 0.0997, 0.967], ["O", 0.0799, 0.3053, 0.7337], ["O", 0.1366, 0.7225, 0.8717], ["Al", 0.0863, 0.4246, 0.4717], ["O", 0.9581, 0.8757, 0.203], ["Al", 0.8684, 0.3076, 0.4268], ["O", 0.2802, 0.8784, 0.7333], ["O", 0.2458, 0.174, 0.398], ["Al", 0.5496, 0.1225, 0.5341], ["O", 0.5623, 0.7165, 0.6509], ["O", 0.478, 0.5105, 0.9612], ["O", 0.0318, 0.9367, 0.767], ["Al", 0.1447, 0.069, 0.4529], ["O", 0.587, 0.5274, 0.4226], ["Al", 0.1531, 0.9384, 0.6542], ["O", 0.7972, 0.5957, 0.9007], ["O", 0.9694, 0.1161, 0.1208], ["Al", 0.2882, 0.7306, 0.8277], ["O", 0.1888, 0.0824, 0.1636], ["O", 0.0068, 0.5639, 0.4893], ["Al", 0.2927, 0.5085, 0.6158], ["O", 0.5702, 0.2171, 0.6637], ["O", 0.8102, 0.3477, 0.1026], ["O", 0.1264, 0.4415, 0.3275], ["O", 0.4593, 0.1623, 0.2023], ["O", 0.2134, 0.3934, 0.538], ["O", 0.4692, 0.2095, 0.4422], ["O", 0.4622, 0.9916, 0.5576], ["O", 0.0825, 0.0902, 0.5968], ["Al", 0.7246, 0.1337, 0.3114], ["Al", 0.9445, 0.8678, 0.6526], ["O", 0.5269, 0.9236, 0.7712], ["Al", 0.0454, 0.4929, 0.2002], ["Al", 0.3709, 0.9357, 0.4468], ["O", 0.6507, 0.2715, 0.2802], ["Al", 0.0419, 0.8484, 0.8969], ["O", 0.7913, 0.9384, 0.3426], ["O", 0.1125, 0.7357, 0.1058], ["O", 0.6874, 0.8038, 0.837], ["Al", 0.3357, 0.4837, 0.8894], ["O", 0.0766, 0.8183, 0.5899], ["O", 0.8746, 0.7552, 0.7298], ["Si", 0.6555, 0.6728, 0.1279], ["Al", 0.4303, 0.6741, 0.017], ["Al", 0.0923, 0.7063, 0.4806], ["O", 0.0593, 0.0073, 0.3432], ["O", 0.3695, 0.3706, 0.3529], ["Al", 0.5445, 0.8675, 0.9248], ["O", 0.7425, 0.3231, 0.5089], ["O", 0.8756, 0.1316, 0.8976]]}, "run_times": ["r²SCAN and HSE06 on the channel's crystal in our DFT code (8 atoms): 59 s on 16 vCPUs (AMD EPYC).", "melt and quench of the insulator on the channel with PET-MAD, 10 runs (314 atoms): 1,057 to 1,584 s each on 16 vCPUs (AMD EPYC, Intel Xeon).", "r²SCAN relaxation of the stack in our DFT code, 10 runs (314 atoms): 298 to 627 s each on 16 vCPUs (AMD EPYC, Intel Xeon).", "melt, quench and vibrations of the glass with PET-MAD, on its energy's gradient, 6 runs (125 atoms): 4,463 to 4,611 s each on 4 vCPUs (AMD EPYC).", "r²SCAN relaxation of the glass in our DFT code, 6 runs (125 atoms): 143 to 1,448 s each on 16 vCPUs (AMD EPYC, Intel Xeon).", "levels of the glass in our DFT code, once with HSE06 and twice with dielectric-dependent PBE0, 6 runs (125 atoms): 157 to 767 s each on 16 vCPUs (AMD EPYC, Intel Xeon)."]}